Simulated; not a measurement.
{"formula": "NaH", "space_group": "Fm-3m", "property": "Bader charges", "method": {"name": "r²SCAN, with Bader's analysis of the density", "program": "our DFT code", "known_error": "In our tests on over 100 crystals, our DFT code's and VASP's mean charges of an element differed by 0.01 e in the median, and by about 0.3 e at most, in perchlorates, where our DFT code's match a calculation with all the electrons."}, "notes": ["A Bader charge is not an oxidation state: in a salt it's usually smaller, and in an alloy it also counts how the atoms share the space.", "Our own script averages the atoms' charges, and gives any maximum of the density on a bond between two like atoms of a non-metal or metalloid to those atoms.", "The remaining notes are on the crystal's structure and ground state.", "The gap in r²SCAN is typically 20 to 30% too narrow, by our tests."], "caution": "The crystal's structure or ground state is in some doubt; see the notes after the results.", "values": {"mean_charges_e": {"Na": 0.83, "H": -0.83}, "mean_basin_volumes_Å3": {"Na": 9.8, "H": 17.8}}, "structure": {"cell": {"a": 4.796}, "sites": [["Na", "4a", 0, 0, 0], ["H", "4b", 0.5, 0.5, 0.5]], "relaxed_in": "r²SCAN", "starting_structure": "a measured one from the Crystallography Open Database"}, "ground_state": {"method": "r²SCAN", "program": "our DFT code", "energy_above_hull_meV_per_atom": 0, "magnetic_order": "none"}, "notes_on_the_results": {"notes": ["The remaining notes are on the crystal's structure and ground state.", "Its volume ends 5% smaller than in the measured structure from which it began, which is beyond the usual error."]}, "run_times": {"this_property": ["Our DFT code, r²SCAN single point with Bader charges (2 atoms, 11×11×11 k-mesh): 1 s on 4 vCPUs (AMD EPYC)."]}}